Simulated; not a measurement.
{"formula": "Ti8Co2Bi", "space_group": "C2/m", "property": "altermagnetism and spin splitting", "method": {"name": "r²SCAN", "program": "dft", "known_error": "Its classing of a given order agreed with a second analysis for all 137 antiferromagnets in our tests, so it is as sure as the calculated order and structure."}, "notes": ["The values leave out spin–orbit coupling.", "The remaining notes are on the crystal's structure and ground state.", "r²SCAN puts the magnetic metals Cr, Fe and Co too low in energy beside many of their compounds, so one that has been made can seem unstable, most of all where that element is among its competing phases.", "r²SCAN can give a metal moments that are too large, or that the real one lacks, and can choose the wrong order."], "caution": "The crystal's structure or ground state is in some doubt; see the notes after the results.", "values": {"is_altermagnet": false, "largest_spin_moment_within_a_sphere_μB": 0.63}, "structure": {"cell": {"a": 14.573, "b": 4.124, "c": 6.903, "beta": 118.11}, "sites": [["Ti", "4i", 0.0927, 0, 0.4752], ["Ti", "4i", 0.1872, 0, 0.9519], ["Ti", "4i", 0.3119, 0, 0.7073], ["Ti", "4i", 0.4489, 0, 0.2692], ["Co", "4i", 0.31, 0, 0.356], ["Bi", "2a", 0, 0, 0]], "relaxed_in": "r²SCAN", "starting_structure": "a calculated one from the Alexandria database"}, "ground_state": {"method": "r²SCAN", "program": "dft", "energy_above_hull_meV_per_atom": 53, "magnetic_order": "antiferromagnetic", "kind_of_order_is_decided_in_this_method": false}, "notes_on_the_results": {"notes": ["In the calculated order, spins are opposed in all of the Co–Ti2 pairs at 2.51 Å and in none of the Ti2–Ti2 pairs at 2.63 Å. An element's sites are numbered as they come in the structure. The real crystal's pattern can be another.", "It isn't an altermagnet, since a translation takes one spin's atoms to the other's, which makes the two spins' bands the same at every k-point. None of the orders that were searched is one.", "The remaining notes are on the crystal's structure and ground state.", "The magnetic order is undecided, since the lowest states are too close to rank with confidence."]}}